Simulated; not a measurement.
{"stack_from_the_bottom_up": "C54 TiSi2(001) | 7 atomic planes of N-terminated TiN(111) | Ru(0001)", "subject": "The electrical resistance and the adhesion of a thin crystalline layer between two conductors, as at the floor of a via in a chip's wiring.", "series": ["C54 TiSi2(001) | 7 atomic planes of N-terminated TiN(111) | another conductor (what changes is that conductor, and with it the match of the lattices)", "Ru(0001) | 7 atomic planes of N-terminated TiN(111) | another conductor (what changes is that conductor, and with it the match of the lattices)"], "method": {"structure": "Plane-wave PAW r²SCAN in our DFT code, at 0 K, with a smooth cutoff centred on 510 eV and no spin–orbit coupling. The slab has 139 atoms and 57 Å², with vacuum beyond it and a dipole correction. Its crystals share one plane lattice, at which each bulk was relaxed along the normal. Each lead's outer planes keep that bulk's spacing, and the upper ones move as one block. The rest was relaxed with 12 k-points in the plane and 0.2 eV of Gaussian smearing, without spin.", "search": "The learned potentials PET-MAD-XS and PET-MAD proposed forms, in 360 relaxations and short anneals. Those varied each crystal's translation and twin, and the number of each lead's atoms at its face (by whole formula units), which come from or go to its bulk. 2 of 2 independent searches ended within 0.01 J/m² of PET-MAD's lowest. r²SCAN relaxed 6 forms, and the lowest that kept both leads' crystals whole is given. The faces, their terminations and orientation, and the repeat were chosen, and not searched. The interfaces were kept sharp, so mixing and reaction weren't tried.", "resistance": "Landauer transmission at zero bias between two semi-infinite perfect crystals, from plane-wave PAW DFT in our DFT code, in r²SCAN, PBEsol and LAK (the meta-GGA of Lebeda, Aschebrock and Kümmel), all on one structure. The junction's potential comes from a slab of 238 atoms, with about 15 Å or more of each crystal, k-points that span 38 Å or more, a Gaussian smearing of 0.1 eV and no search for lower electronic states. Each crystal's potential comes from a bulk run of its own. The plane waves fade out smoothly around 510 eV in r²SCAN, 480 eV in PBEsol and 570 eV in LAK. The conductance per area, G, is averaged over the electrons' energies at 300 K, with the atoms at rest, and is summed over 100 inequivalent k-points in r²SCAN, on a fixed mesh of 14×14. With G₁ and G₂ the perfect crystals' ballistic conductances, the specific resistance is 1/G − (1/G₁ + 1/G₂)/2, a formula that takes the arriving electrons' directions to be randomised. 1 fΩ m² is 10⁻¹⁵ Ω m².", "adhesion": "The work of adhesion parts two materials. A bare lead is left with a perfect, pure face, for which any atoms come from or go to its bulk, and a film stays on its other side. Each half keeps the stack's plane lattice, and was shaken and relaxed by r²SCAN, with no search for reconstructions. The energies are single points with 28 k-points and 0.15 eV of smearing, extrapolated to none, each with a search for lower electronic states, which tries other magnetic orders in r²SCAN only. PBEsol and RPBE use r²SCAN's structures, scaled evenly to their own mean volume of the two leads."}, "checks_and_errors": {"resistance": "This method missed its lab check. On sharp joins of 27 pairs of elemental metals, the main method differed from the resistances measured in cold, mostly sputtered multilayers by a factor of 1.8 on average, with 16 too high, and several off by over threefold. A magnet counted by a quarter of the sum of its two spins' resistances. Without the 4 pairs that mix most in those samples the mean factor was 1.6. Where two pairs' measurements differ by over 75%, it ordered them rightly 83% of the time. Through a layer of h-BN it was many orders of magnitude under the one measurement, whose transferred sheet may not have been in clean contact. We found no usable measurement for a conducting liner, a residue or a compound's join. As a second code, SIESTA with TBtrans repeated 88 of our smaller junctions in PBEsol, on the same structures and by the same formula. Of those, 53 had a liner or residue, and 81 were drawn at random. It gave no result on 2 more. It hadn't finished 2 more. Our DFT code's whole resistance differed from SIESTA's by a median 1.9%, and by at most 17%.", "adhesion": "Works of adhesion missed our lab check, on 12 similar pairs, nearly all with Cu. Clean cells at 0 K differed from the measurements, most of which were made hot, by 99% of their size on average (10 too high).", "our_tests_of_these_stacks": "In 12 stacks, longer leads with refined k-points moved the resistance by under 4%, but by 9% through graphene. In eight, denser k-points moved the work by under 1%. Relaxing 4 Å more of each lead moved the work by up to 3%, and the resistance by up to 4% in six joins and by 5, 9 and 21% through three crystalline films. In 11 such stacks drawn at random, a search of twice the effort from another seed found a form over 0.01 J/m² lower once, by 0.08 J/m². The match matters more: Mo(001) | TiN(001) | Mo(001) had about three times the resistance and twice the adhesion with Mo[100] along TiN[110], atom for atom, as with their cube axes aligned, at 8:9 cells. ", "limits": "The film has no vacancies or grain boundaries, and its atoms are at rest, so it lacks a real film's own resistivity, and its resistance needn't rise with its thickness. A real liner is often amorphous, off its formula or oxidised. A small repeat has no widely spaced misfit dislocations, and fixes the crystals' orientation and strain."}, "layers_in_r²SCAN": {"lower TiSi2": {"crystal": "C54", "axes_of_its_indices_A": [4.8, 8.2, 8.5], "surface_cells": 3, "principal_strains_in_the_plane_percent": [-1.5, -1.8], "strain_along_the_normal_percent": 0.4}, "TiN": {"crystal": "rock salt", "surface_cells": 7, "principal_strains_in_the_plane_percent": [2.7, 2.4], "height_from_its_lowest_atom_to_its_highest_A": 7.33, "mean_and_largest_distance_of_an_atom_from_its_crystal's_site_A": [0.07, 0.28], "least_angle_between_its_closest_rows_of_metal_or_Si_atoms_and_those_of_the_crystal_below_deg": 18}, "upper Ru": {"crystal": "hcp", "surface_cells": 9, "principal_strains_in_the_plane_percent": [0.2, -0.1], "strain_along_the_normal_percent": 0.0, "least_angle_between_its_closest_rows_of_metal_or_Si_atoms_and_those_of_the_crystal_below_deg": 19}, "atoms_added_to_the_lower_and_the_upper_lead's_perfect_face": [0, 0]}, "resistance": {"by_method": {"r²SCAN": {"specific_resistance_fOhm_m2": 3.23, "conductance_per_fOhm_m2": 0.2248, "perfect_crystal's_ballistic_conductance_per_fOhm_m2": {"lower TiSi2": 0.542, "upper Ru": 1.7}, "percent_of_channels_reflected": {"lower TiSi2": 58.5, "upper Ru": 86.8}, "percent_that_must_reflect_for_want_of_a_channel_at_the_same_wavevector_of_this_cell": {"lower TiSi2": 0.0, "upper Ru": 68.0}, "change_in_the_resistance_on_every_other_k_point_percent": -4.5}, "PBEsol": {"specific_resistance_fOhm_m2": 3.04, "conductance_per_fOhm_m2": 0.2348, "perfect_crystal's_ballistic_conductance_per_fOhm_m2": {"lower TiSi2": 0.54, "upper Ru": 1.69}, "percent_of_channels_reflected": {"lower TiSi2": 56.5, "upper Ru": 86.1}, "percent_that_must_reflect_for_want_of_a_channel_at_the_same_wavevector_of_this_cell": {"lower TiSi2": 0.0, "upper Ru": 68.0}, "change_in_the_resistance_on_every_other_k_point_percent": -4.8}, "LAK": {"specific_resistance_fOhm_m2": 3.33, "conductance_per_fOhm_m2": 0.2204, "perfect_crystal's_ballistic_conductance_per_fOhm_m2": {"lower TiSi2": 0.545, "upper Ru": 1.71}, "percent_of_channels_reflected": {"lower TiSi2": 59.5, "upper Ru": 87.1}, "percent_that_must_reflect_for_want_of_a_channel_at_the_same_wavevector_of_this_cell": {"lower TiSi2": 0.0, "upper Ru": 68.0}, "change_in_the_resistance_on_every_other_k_point_percent": -4.6}}, "range_across_methods_as_percent_of_their_mean": 9.1, "what_it_adds_to_a_via_of_10_by_10_nm_in_r²SCAN_ohm": 32.3}, "adhesion": {"lower TiSi2 | TiN": {"work_of_adhesion_J_m2": {"r²SCAN": 2.7, "PBEsol": 3.32, "RPBE": 2.09}, "work_functions_of_the_parted_faces_in_r²SCAN_eV": {"lower half": 3.75, "upper half": 6.41}}, "TiN | upper Ru": {"work_of_adhesion_J_m2": {"r²SCAN": 2.65, "PBEsol": 3.25, "RPBE": 1.9}, "work_functions_of_the_parted_faces_in_r²SCAN_eV": {"lower half": 6.51, "upper half": 4.96}}}, "with_copper_for_comparison": {"Cu(111) | 7 atomic planes of N-terminated TiN(111) | Cu(111)": {"specific_resistance_fOhm_m2": {"r²SCAN": 2.62, "PBEsol": 2.2, "LAK": 2.89}, "work_of_adhesion_J_m2": {"r²SCAN": 1.85, "PBEsol": 2.19, "RPBE": 0.94}}}, "bonds_and_charges_in_r²SCAN": {"lower TiSi2 | TiN": {"spacing_of_the_two_first_layers_A": 1.63, "their_ranges_of_heights_A": [0.36, 0.23], "pairs_of_the_two_materials": {"Si-N": {"shortest_A": 1.81, "within_2.18_A": {"per_nm2": 10.5, "mean_A": 1.83}}, "Si-Ti": {"shortest_A": 2.92, "within_3.07_A": {"per_nm2": 10.5, "mean_A": 3.0}}, "Ti-N": {"shortest_A": 1.91, "within_2.59_A": {"per_nm2": 12.3, "mean_A": 2.21}}, "Ti-Ti": {"shortest_A": 2.75, "within_3.48_A": {"per_nm2": 12.3, "mean_A": 3.15}}}, "atoms_at_the_interface": {"lower TiSi2": {"Si": {"atoms": 6, "mean_bader_charge_e": 0.25}, "Ti": {"atoms": 3, "mean_bader_charge_e": 1.43}}, "TiN": {"N": {"atoms": 7, "mean_bader_charge_e": -1.87}}}}, "TiN | upper Ru": {"spacing_of_the_two_first_layers_A": 1.76, "their_ranges_of_heights_A": [0.39, 0.13], "pairs_of_the_two_materials": {"N-Ru": {"shortest_A": 2.0, "within_2.59_A": {"per_nm2": 21.0, "mean_A": 2.11}}, "Ti-Ru": {"shortest_A": 2.82, "within_3.48_A": {"per_nm2": 26.3, "mean_A": 3.1}}}, "atoms_at_the_interface": {"TiN": {"N": {"atoms": 7, "mean_bader_charge_e": -1.46}}, "upper Ru": {"Ru": {"atoms": 9, "mean_bader_charge_e": 0.26}}}}, "the leads' deeper relaxed planes": {"lower TiSi2": {"Si": {"atoms": 12, "mean_bader_charge_e": -0.59}, "Ti": {"atoms": 6, "mean_bader_charge_e": 1.24}}, "upper Ru": {"Ru": {"atoms": 18, "mean_bader_charge_e": 0.01}}}, "net_bader_charge_e_per_nm2": {"lower TiSi2": 10.6, "TiN": -15.0, "upper Ru": 4.4}}, "structure": {"about": "The relaxed slab. Its first 18 atoms and its next 18 are perfect crystal, which the lower and the upper lead continue.", "cell_A": [[8.1054, 0.0, 0.0], [-4.0527, 7.0407, 0.0], [0.0, 0.0, 41.0]], "atoms_A": [["Si", 2.737, 4.694, 8.64], ["Si", -1.316, 2.347, 8.64], ["Si", 2.737, 0.0, 8.64], ["Si", 1.316, 2.347, 8.64], ["Si", 5.368, 0.0, 8.64], ["Si", 5.368, 4.694, 8.64], ["Ti", 0.0, 4.694, 8.64], ["Ti", 4.053, 2.347, 8.64], ["Ti", 0.0, 0.0, 8.64], ["Si", 3.342, 3.52, 6.5], ["Si", 7.395, 1.173, 6.5], ["Si", -0.711, 5.867, 6.5], ["Si", 0.711, 3.52, 6.5], ["Si", 4.763, 1.173, 6.5], ["Si", -3.342, 5.867, 6.5], ["Ti", 2.026, 5.867, 6.5], ["Ti", -2.026, 3.52, 6.5], ["Ti", 2.026, 1.173, 6.5], ["Ru", 6.661, 0.481, 31.894], ["Ru", 1.258, 0.481, 31.894], ["Ru", 3.959, 0.481, 31.894], ["Ru", 1.258, 5.175, 31.894], ["Ru", 3.959, 5.175, 31.894], ["Ru", -1.444, 5.175, 31.894], ["Ru", -0.093, 2.828, 31.894], ["Ru", 2.608, 2.828, 31.894], ["Ru", 5.31, 2.828, 31.894], ["Ru", -0.093, 1.264, 34.024], ["Ru", 2.608, 1.264, 34.024], ["Ru", 5.31, 1.264, 34.024], ["Ru", 2.608, 5.958, 34.024], ["Ru", -2.795, 5.958, 34.024], ["Ru", -0.093, 5.958, 34.024], ["Ru", 1.258, 3.611, 34.024], ["Ru", 3.959, 3.611, 34.024], ["Ru", -1.444, 3.611, 34.024], ["Si", -0.705, 5.954, 15.074], ["Si", 3.229, 3.398, 15.061], ["Si", -0.466, 0.865, 15.12], ["Si", 4.746, 5.727, 15.095], ["Si", 0.481, 3.803, 15.137], ["Si", 4.853, 1.343, 15.07], ["Ti", 2.076, 1.139, 15.376], ["Ti", 2.03, 5.864, 15.013], ["Ti", 6.052, 3.543, 15.216], ["Si", 2.73, 2.3, 12.957], ["Si", 2.765, 7.033, 12.84], ["Si", -1.313, 4.7, 12.947], ["Si", 1.332, 0.014, 12.981], ["Si", 1.294, 4.693, 12.839], ["Si", 5.364, 2.383, 12.938], ["Ti", -0.005, 2.347, 13.056], ["Ti", 4.088, 0.021, 12.96], ["Ti", 4.022, 4.676, 12.943], ["Si", 3.329, 1.169, 10.8], ["Si", 3.356, 5.87, 10.779], ["Si", -0.71, 3.516, 10.83], ["Si", 0.716, 1.176, 10.836], ["Si", 0.697, 5.868, 10.783], ["Si", 4.768, 3.521, 10.796], ["Ti", 2.033, 3.504, 10.781], ["Ti", 6.077, 1.187, 10.786], ["Ti", -2.03, 5.87, 10.794], ["N", 2.027, 5.829, 16.927], ["N", -0.916, 6.798, 16.713], ["N", 0.32, 0.923, 16.772], ["N", 5.463, 1.865, 16.704], ["N", 2.637, 2.819, 16.715], ["N", -0.318, 3.735, 16.757], ["N", 4.982, 4.877, 16.701], ["Ti", 3.189, 4.493, 17.847], ["Ti", 0.296, 5.555, 17.883], ["Ti", -2.628, 6.507, 17.918], ["Ti", 6.67, 0.487, 17.848], ["Ti", 3.766, 1.462, 17.858], ["Ti", 0.877, 2.523, 17.867], ["Ti", 6.085, 3.482, 17.966], ["N", 3.773, 6.18, 19.089], ["N", 4.929, 0.146, 19.086], ["N", 2.038, 1.147, 19.074], ["N", -0.873, 2.154, 19.103], ["N", 4.343, 3.173, 19.096], ["N", 1.429, 4.173, 19.101], ["N", -1.447, 5.17, 19.111], ["Ti", 4.921, 4.864, 20.329], ["Ti", 2.071, 5.832, 20.265], ["Ti", -0.866, 6.829, 20.309], ["Ti", 0.271, 0.862, 20.273], ["Ti", 5.46, 1.778, 20.265], ["Ti", 2.629, 2.823, 20.251], ["Ti", -0.314, 3.835, 20.335], ["N", -2.598, 6.51, 21.512], ["N", 6.66, 0.483, 21.455], ["N", 3.749, 1.493, 21.476], ["N", 0.887, 2.499, 21.478], ["N", -2.023, 3.508, 21.513], ["N", 3.177, 4.487, 21.481], ["N", 0.276, 5.505, 21.515], ["Ti", -1.437, 5.177, 22.983], ["Ti", 3.782, 6.209, 22.807], ["Ti", 4.942, 0.119, 22.79], ["Ti", 2.019, 1.138, 22.707], ["Ti", -0.9, 2.157, 22.813], ["Ti", 4.366, 3.168, 22.71], ["Ti", 1.446, 4.189, 22.702], ["N", -0.87, 6.917, 23.809], ["N", 0.285, 0.861, 23.645], ["N", 5.46, 1.791, 23.645], ["N", 2.608, 2.824, 24.034], ["N", -0.23, 3.805, 23.81], ["N", 4.872, 4.802, 23.81], ["N", 2.067, 5.831, 23.644], ["Ru", -0.082, 1.198, 25.585], ["Ru", 2.635, 1.226, 25.454], ["Ru", 5.36, 1.309, 25.585], ["Ru", 2.543, 5.982, 25.583], ["Ru", -2.823, 5.913, 25.562], ["Ru", -0.122, 6.0, 25.564], ["Ru", 1.209, 3.603, 25.453], ["Ru", 3.975, 3.655, 25.457], ["Ru", -1.397, 3.611, 25.566], ["Ru", 6.661, 0.481, 27.655], ["Ru", 1.285, 0.496, 27.62], ["Ru", 3.96, 0.487, 27.619], ["Ru", 1.257, 5.143, 27.619], ["Ru", 3.953, 5.173, 27.62], ["Ru", -1.445, 5.176, 27.629], ["Ru", -0.089, 2.826, 27.62], ["Ru", 2.607, 2.828, 27.624], ["Ru", 5.282, 2.844, 27.62], ["Ru", -0.095, 1.261, 29.776], ["Ru", 2.614, 1.268, 29.767], ["Ru", 5.313, 1.265, 29.776], ["Ru", 2.605, 5.959, 29.776], ["Ru", -2.798, 5.957, 29.758], ["Ru", -0.093, 5.96, 29.759], ["Ru", 1.258, 3.604, 29.767], ["Ru", 3.952, 3.614, 29.768], ["Ru", -1.444, 3.61, 29.758]]}, "run_times": ["r²SCAN relaxation of a bulk crystal, in our DFT code, 3 runs (2 to 6 atoms): 5 to 27 s each on 8 vCPUs (AMD EPYC).", "r²SCAN relaxation of the bulk crystals on their common plane lattice, in our DFT code (2 atoms): 69 s on 16 vCPUs (AMD EPYC).", "search for the stack's forms with the learned potentials PET-MAD-XS and PET-MAD, 2 runs (139 atoms): 638 to 710 s each on 16 vCPUs (AMD EPYC, Intel Xeon).", "r²SCAN relaxation of the stack, in our DFT code, 5 runs (136 to 139 atoms): 23 to 35 s each on one H200.", "r²SCAN relaxation of the stack, in our DFT code (136 atoms): 31 s on one H100.", "r²SCAN single point of a strained bulk crystal, in our DFT code (6 atoms): 53 s on 16 vCPUs (AMD EPYC).", "r²SCAN single point, in our DFT code, 3 runs (94 to 139 atoms): 34 to 66 s each on one H200.", "r²SCAN relaxation of one of the parted halves, in our DFT code, 3 runs (45 to 94 atoms): 10 to 12 s each on one H200.", "r²SCAN single point, in our DFT code, 2 runs (45 atoms): 20 to 34 s each on one H100.", "PBEsol relaxation of a bulk crystal, in our DFT code (6 atoms): 28 s on 16 vCPUs (AMD EPYC).", "PBEsol relaxation of a bulk crystal, in our DFT code (2 atoms): 10 s on 8 vCPUs (AMD EPYC).", "PBEsol single point, in our DFT code, 4 runs (45 to 139 atoms): 11 to 33 s each on one H200.", "RPBE relaxation of a bulk crystal, in our DFT code (6 atoms): 38 s on 16 vCPUs (AMD EPYC).", "RPBE relaxation of a bulk crystal, in our DFT code (2 atoms): 10 s on 8 vCPUs (AMD EPYC).", "RPBE single point, in our DFT code, 4 runs (45 to 139 atoms): 13 to 37 s each on one H200.", "r²SCAN relaxation of one of the parted halves, in our DFT code (94 atoms): 16 s on one H100.", "PBEsol single point, in our DFT code (45 atoms): 17 s on one H100.", "RPBE single point, in our DFT code (45 atoms): 17 s on one H100.", "r²SCAN transmission in our DFT code (238 atoms): 120 s on one H100.", "PBEsol transmission in our DFT code (238 atoms): 99 s on one H200.", "LAK transmission in our DFT code (238 atoms): 150 s on one H200."]}